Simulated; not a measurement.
{"formula": "C14H5AsO5S2W", "space_group": "P-1", "property": "electric field gradients and quadrupole couplings", "method": {"name": "r²SCAN+rVV10", "program": "dft", "known_error": "In our tests on 74 crystals, 83 quadrupole couplings of various elements lay typically 10% from the measured ones, and within 25% four times in five, though small ones can be far off."}, "notes": ["The gradients are for atoms at rest. Vzz is the tensor's principal value of largest size. A coupling is the size of eQVzz/h, for the isotope's tabulated quadrupole moment Q (Stone, IAEA, INDC(NDS)-0833, 2021). A site's number counts its element's sites in the structure's order.", "Spin–orbit coupling is left out, which can move the gradients at and beside W. In our tests it moved some heavy elements' by next to nothing, and Bi's in Bi₂Se₃ by over half.", "We haven't compared a gradient at W with measurement, so the known error doesn't cover it.", "Our tests had no ²H. Where water or a CH₃, NH₃ or NH₄ group turns, a measured coupling is an average, and can be far smaller."], "caution": "Some of these results are doubtful; see the notes after them.", "values": {"sites": {"W": {"Vzz_1e21_V_per_m2": 25.7, "asymmetry": 0.13}, "H1": {"Vzz_1e21_V_per_m2": 2.94, "asymmetry": 0.07, "isotope": "2H", "quadrupole_coupling_size_MHz": 0.203, "highest_NQR_line_MHz": 0.156}, "H2": {"Vzz_1e21_V_per_m2": 2.92, "asymmetry": 0.06, "isotope": "2H", "quadrupole_coupling_size_MHz": 0.202, "highest_NQR_line_MHz": 0.154}, "H3": {"Vzz_1e21_V_per_m2": 2.86, "asymmetry": 0.08, "isotope": "2H", "quadrupole_coupling_size_MHz": 0.198, "highest_NQR_line_MHz": 0.152}, "H4": {"Vzz_1e21_V_per_m2": 2.93, "asymmetry": 0.07, "isotope": "2H", "quadrupole_coupling_size_MHz": 0.203, "highest_NQR_line_MHz": 0.156}, "H5": {"Vzz_1e21_V_per_m2": 2.92, "asymmetry": 0.06, "isotope": "2H", "quadrupole_coupling_size_MHz": 0.202, "highest_NQR_line_MHz": 0.155}, "C1": {"Vzz_1e21_V_per_m2": -2.7, "asymmetry": 0.04}, "C2": {"Vzz_1e21_V_per_m2": -6.79, "asymmetry": 0.05}, "C3": {"Vzz_1e21_V_per_m2": 1.95, "asymmetry": 0.38}, "C4": {"Vzz_1e21_V_per_m2": -1.61, "asymmetry": 0.3}, "C5": {"Vzz_1e21_V_per_m2": -6.8, "asymmetry": 0.04}, "C6": {"Vzz_1e21_V_per_m2": -6.22, "asymmetry": 0.03}, "C7": {"Vzz_1e21_V_per_m2": 2.2, "asymmetry": 0.59}, "C8": {"Vzz_1e21_V_per_m2": -6.79, "asymmetry": 0.03}, "C9": {"Vzz_1e21_V_per_m2": 2.51, "asymmetry": 0.06}, "C10": {"Vzz_1e21_V_per_m2": -1.64, "asymmetry": 0.3}, "C11": {"Vzz_1e21_V_per_m2": 2.18, "asymmetry": 0.58}, "C12": {"Vzz_1e21_V_per_m2": -2.54, "asymmetry": 0.15}, "C13": {"Vzz_1e21_V_per_m2": 2.09, "asymmetry": 0.33}, "C14": {"Vzz_1e21_V_per_m2": -6.83, "asymmetry": 0.01}, "As": {"Vzz_1e21_V_per_m2": -12.4, "asymmetry": 0.84, "Vzz_axis": "at 49° to its shortest bond (to C)", "isotope": "75As", "quadrupole_coupling_size_MHz": 92.9, "highest_NQR_line_MHz": 51.7}, "O1": {"Vzz_1e21_V_per_m2": -2.16, "asymmetry": 0.17, "isotope": "17O", "quadrupole_coupling_size_MHz": 1.34, "highest_NQR_line_MHz": 0.4}, "O2": {"Vzz_1e21_V_per_m2": 0.31, "asymmetry": 0.73, "isotope": "17O", "quadrupole_coupling_size_MHz": 0.19, "highest_NQR_line_MHz": 0.053}, "O3": {"Vzz_1e21_V_per_m2": -1.87, "asymmetry": 0.23, "isotope": "17O", "quadrupole_coupling_size_MHz": 1.16, "highest_NQR_line_MHz": 0.344}, "O4": {"Vzz_1e21_V_per_m2": -1.56, "asymmetry": 0.34, "isotope": "17O", "quadrupole_coupling_size_MHz": 0.967, "highest_NQR_line_MHz": 0.284}, "O5": {"Vzz_1e21_V_per_m2": -1.92, "asymmetry": 0.12, "isotope": "17O", "quadrupole_coupling_size_MHz": 1.19, "highest_NQR_line_MHz": 0.355}, "S1": {"Vzz_1e21_V_per_m2": 18.2, "asymmetry": 0.66, "isotope": "33S", "quadrupole_coupling_size_MHz": 30.5, "highest_NQR_line_MHz": 16.3}, "S2": {"Vzz_1e21_V_per_m2": 18.2, "asymmetry": 0.68, "isotope": "33S", "quadrupole_coupling_size_MHz": 30.5, "highest_NQR_line_MHz": 16.4}}}, "structure": {"cell": {"a": 7.27, "b": 9.986, "c": 11.288, "alpha": 92.9, "beta": 107.33, "gamma": 99.73}, "sites": [["W", "2i", 0.2056, 0.1993, 0.2799], ["H", "2i", 0.001, 0.2738, 0.6443], ["H", "2i", 0.1991, 0.5245, 0.7063], ["H", "2i", 0.3749, 0.6979, 0.9065], ["H", "2i", 0.4085, 0.109, 0.655], ["H", "2i", 0.4648, 0.126, 0.8961], ["C", "2i", 0.0655, 0.3263, 0.7373], ["C", "2i", 0.0918, 0.8658, 0.7773], ["C", "2i", 0.1678, 0.4559, 0.7718], ["C", "2i", 0.1685, 0.3826, 0.9672], ["C", "2i", 0.1654, 0.3327, 0.4092], ["C", "2i", 0.2269, 0.0487, 0.3879], ["C", "2i", 0.2298, 0.4933, 0.9043], ["C", "2i", 0.2333, 0.0824, 0.1352], ["C", "2i", 0.334, 0.6215, 0.9638], ["C", "2i", 0.3449, 0.5699, 0.1789], ["C", "2i", 0.3867, 0.6588, 0.0919], ["C", "2i", 0.4807, 0.1974, 0.722], ["C", "2i", 0.4889, 0.7915, 0.1533], ["C", "2i", 0.504, 0.2589, 0.3511], ["As", "2i", 0.2029, 0.3942, 0.1359], ["O", "2i", 0.1363, 0.409, 0.4776], ["O", "2i", 0.2409, 0.9602, 0.4503], ["O", "2i", 0.2481, 0.0216, 0.0506], ["O", "2i", 0.258, 0.9037, 0.8008], ["O", "2i", 0.3286, 0.711, 0.6069], ["S", "2i", 0.0393, 0.2418, 0.8627], ["S", "2i", 0.4278, 0.6522, 0.328]], "relaxed_in": "r²SCAN+rVV10", "starting_structure": "a measured one from the Crystallography Open Database"}, "ground_state": {"method": "r²SCAN+rVV10", "program": "dft", "energy_above_hull_meV_per_atom": 408, "magnetic_order": "none"}, "notes_on_the_results": {"notes": ["By Löwdin's projections, As's p orbital along the axis of Vzz holds 1.12 electrons, and the two across it 0.97 each on average. These counts move charge from anions to cations, so they compare only between sites with like neighbours, and to about 0.03 electron. In our tests an imbalance of under 0.2 electron followed the gradient poorly.", "Where the asymmetry is near 1, Vzz's sign and axis say little.", "The remaining notes are on the crystal's structure and ground state.", "In our tests on crystals of molecules, so narrow a gap in r²SCAN+rVV10 was typically 25 to 40% narrower than HSE06's."]}, "run_times": {"this_property": ["r²SCAN+rVV10 single point with electric field gradients (56 atoms, 60 k-points): 33 s on 16 vCPUs (Intel Xeon).", "r²SCAN+rVV10 single point (56 atoms, 60 k-points): 74 s on 16 vCPUs (Intel Xeon).", "Together these used 29 vCPU-minutes."]}}